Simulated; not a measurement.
{"formula": "RbGdFeO3", "space_group": "P2_1/m", "property": "refractive index and optical absorption", "method": {"name": "r²SCAN+U by independent particles, moved to HSE06's gap, without excitons, local fields, phonons or spin–orbit coupling", "program": "dft", "known_error": "We have no test on magnets, and in our tests on 54 other crystals with direct gaps over 1.2 eV, it missed the refractive index measured below the gap by 3% on average."}, "notes": ["In a magnet one shift for all transitions is crude, and those within an ion's own shell, which colour many such crystals, are missing. r²SCAN+U misplaces the f levels of Gd, so the transitions from or to them are unreliable.", "The onsets share the error of HSE06's gap. In our tests on 44 magnetic insulators of 3d metals, HSE06 missed the measured gap, mostly an edge of absorption, by 0.7 eV on average, and was usually too wide.", "The remaining notes are on the crystal's structure and ground state.", "In our tests on oxides, the gap in r²SCAN with a U missed measured ones by 0.5 eV on average, and was about as often too wide as too narrow.", "r²SCAN+U can choose the wrong magnetic order, or give one to a crystal that really has none.", "With a U, an order of the d orbitals can distort a crystal far more than it really does."], "caution": "The crystal's structure or ground state is in some doubt; see the notes after the results.", "values": {"refractive_index_at_long_wavelengths": 1.9, "electronic_permittivity": 3.62, "refractive_index_at_589_nm": 1.97, "refractive_index_at_589_nm_by_polarisation": {"perpendicular to the ab plane": 1.82, "along b": 2.04, "along a": 2.05}, "birefringence_at_long_wavelengths": 0.178, "birefringence_at_589_nm": 0.232, "abbe_number": null, "onset_of_direct_absorption_at_1_per_μm_eV": 2.66, "onset_above_band_gap_eV": 0.16, "onset_of_direct_absorption_at_10_per_μm_eV": 4.11, "direct_absorption_at_589_nm_per_μm": 0, "efficiency_of_an_ideal_solar_cell_0.5_μm_thick_by_direct_absorption_percent": 8.4}, "structure": {"cell": {"a": 3.578, "b": 9.343, "c": 6.636, "beta": 105.52}, "sites": [["Rb", "2e", 0.2565, 0.25, 0.5174], ["Gd", "2a", 0, 0, 0], ["Fe", "2e", 0.5301, 0.25, 0.0536], ["O", "2e", 0.9434, 0.25, 0.8978], ["O", "4f", 0.3981, 0.569, 0.7919]], "relaxed_in": "r²SCAN+U (U = 2.5 eV on Fe)", "starting_structure": "a calculated one from the Open Quantum Materials Database"}, "ground_state": {"method": "r²SCAN+U", "program": "dft", "energy_above_hull_meV_per_atom": 186, "magnetic_order": "antiferromagnetic", "kind_of_order_is_decided_in_this_method": false}, "notes_on_the_results": {"notes": ["Every transition is moved up by 0.52 eV, which makes the least direct gap 2.50 eV, as in HSE06. That is also its band gap.", "The transition across r²SCAN+U's least direct gap is forbidden or nearly so: its Kane energy 2|p|²/m is under 0.01 eV. No transition at that point up to 3.0 eV higher has a mean Kane energy of 1 eV.", "Some polarisation reaches 1 per μm at 2.65 eV, and each has done so by 3.65 eV. But they don't all reach it at once until 3.84 eV.", "Up to 9 eV, the mean ε₂, smoothed by 0.1 eV, has peaks of 0.54 at 3.0 eV and 3.3 at 8.2 eV.", "The mean index rises by 0.0903 from 656 to 486 nm, for an Abbe number of 10.8, which doesn't count, since the crystal absorbs at or near those wavelengths.", "Sunlight (AM1.5G) offers 6.2 mA/cm² above the band gap of 2.50 eV, of which a film 500 nm thick on a mirror, with no reflection at its front, absorbs 4.2. With only the radiative loss of a perfect absorber with that gap, a film's efficiency would be 8.4%.", "The remaining notes are on the crystal's structure and ground state.", "The crystal's structure is within 0.1 Å of space group Cmcm.", "The crystal's relaxation began in space group Cmcm with 12 atoms in the primitive cell, and didn't keep that symmetry.", "Started from a learned potential's guess instead, DFT relaxes the crystal into another form, with space group Cmcm and 18.02 Å³ per atom, which is 50 meV per atom lower, and which the energy above the hull doesn't count.", "The lowest calculated mixture of competing phases rests on the fitted energy of Fe, with which that metal's compounds are usually off by 0.1 eV for each of its atoms, and seldom by over 0.3. Alloys and other metal-rich compounds of Fe are left out in r²SCAN+U, and one of them might lower the mixture."]}, "run_times": {"this_property": ["HSE06 single point with band energies (24 atoms, 20 k-points, bands at 7 k-points, spin-polarised): 34 s on 16 vCPUs (AMD EPYC).", "r²SCAN+U single point with independent-particle optics (24 atoms, 100 k-points, 50-point k-mesh for the optics, 275 bands, k·p interpolation between the k-points, spin-polarised): 3.7 min on 16 vCPUs (Intel Xeon).", "r²SCAN+U single point with independent-particle optics (24 atoms, 100 k-points, 1 k-point for the optics, 105 empty bands, spin-polarised): 1.8 min on 16 vCPUs (Intel Xeon).", "Together these used 97 vCPU-minutes."]}}